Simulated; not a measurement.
{"formula": "LiCdScF6", "space_group": "P-31c", "property": "refractive index and optical absorption", "method": {"name": "r²SCAN by independent particles, moved to HSE06's gap, without excitons, local fields, phonons or spin–orbit coupling", "program": "dft", "known_error": "In our tests on 54 crystals with direct gaps over 1.2 eV, it missed the refractive index measured below the gap by 3% on average, while Abbe numbers were about a quarter too high, and absorption near the edge was often only half the measured."}, "notes": ["The onsets rest on HSE06's gap, which is too narrow in such halides, and leave out excitons, which lower a real edge and so take back part of that error. In our tests on five, that gap lay from 1.5 eV under the measured edge of absorption to 0.3 above it.", "The remaining notes are on the crystal's structure and ground state.", "The gap of a halide in r²SCAN is typically 25 to 35% too narrow, by our tests."], "values": {"refractive_index_at_long_wavelengths": 1.5, "electronic_permittivity": 2.25, "refractive_index_at_589_nm": 1.51, "refractive_index_at_589_nm_by_polarisation": {"across c": 1.52, "along c": 1.5}, "birefringence_at_long_wavelengths": 0.016, "birefringence_at_589_nm": 0.016, "abbe_number": 78, "onset_of_direct_absorption_at_1_per_μm_eV": 8.15, "onset_above_band_gap_eV": 0.45, "onset_of_direct_absorption_at_10_per_μm_eV": 8.46, "direct_absorption_at_589_nm_per_μm": 0, "efficiency_of_an_ideal_solar_cell_0.5_μm_thick_by_direct_absorption_percent": 0.0}, "structure": {"cell": {"a": 5.216, "c": 9.595}, "sites": [["Li", "2c", "1/3", "2/3", 0.25], ["Cd", "2b", 0, 0, 0], ["Sc", "2d", "2/3", "1/3", 0.25], ["F", "12i", 0.0005, 0.3502, 0.6362]], "relaxed_in": "r²SCAN", "starting_structure": "a calculated one from the Alexandria database"}, "ground_state": {"method": "r²SCAN", "program": "dft", "energy_above_hull_meV_per_atom": 21, "magnetic_order": "none"}, "notes_on_the_results": {"notes": ["Every transition is moved up by 1.43 eV, which makes the least direct gap 7.76 eV, as in HSE06. The band gap in HSE06 is 7.71 eV, and without phonons nothing is absorbed between the two.", "The transition across r²SCAN's least direct gap, at Γ, is forbidden or nearly so: its Kane energy 2|p|²/m is under 0.01 eV. The first transition at that point whose mean Kane energy is 1 eV or more lies 0.39 eV higher.", "Direct absorption that is under 1 per μm, but can still matter in a thick piece, begins at the least direct gap of 7.76 eV.", "Some polarisation reaches 1 per μm at 8.13 eV, and at 8.26 eV all of them do, a spread of 0.13 eV. By axis, it is first reached at 8.26 eV across c and 8.13 eV along c.", "Up to 15 eV, the mean ε₂, smoothed by 0.1 eV, has peaks of 3.0 at 9.8 eV and 2.2 at 12.0 eV."]}, "run_times": {"this_property": ["HSE06 single point with band energies (18 atoms, 32 k-points, bands at 1 k-point): 30 s on 16 vCPUs (Intel Xeon).", "r²SCAN single point with independent-particle optics (18 atoms, 75 k-points, 140 bands, k·p interpolation between the k-points): 46 s on 4 vCPUs (Intel Xeon).", "r²SCAN single point with independent-particle optics (18 atoms, 75 k-points, 1 k-point for the optics, 46 empty bands): 14 s on 4 vCPUs (Intel Xeon).", "Together these used 12 vCPU-minutes."]}}